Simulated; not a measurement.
{"formula": "CsBa2SnS4Cl", "space_group": "I4/mcm", "property": "large polarons", "method": {"name": "r²SCAN+rVV10, by Fröhlich's model and Feynman's solution of it, from the band masses, the Born charges and the vibrations at Γ, with the response to a field in r²SCAN", "program": "dft", "known_error": "In our tests on six simple semiconductors and halides, the electrons' coupling lay within 20% of the value that follows from measurements in five (listed by Devreese, arXiv:cond-mat/0004497) and was half of it in CuCl (whose measured phonon we took from memory), and holes, edges of d or f bands and compounds of Pb, Bi or Po weren't tested."}, "notes": ["Spin–orbit coupling is left out. Where an edge is made of the levels of Sn, other than s levels, it can change that carrier's mass severalfold, and the other values change with the mass.", "Masses are in electron masses, at the polar phonons' energy from each band edge, and α is the Fröhlich coupling. The model leaves out short-range forces, which can trap a carrier whatever its α.", "Here k is in the reciprocal vectors of the cell that is given.", "The remaining notes are on the crystal's structure and ground state.", "The gap in r²SCAN+rVV10 is typically 20 to 30% too narrow, by our tests."], "structure": {"cell": {"a": 8.719, "c": 14.182}, "sites": [["Cs", "4a", 0, 0, 0.25], ["Ba", "8h", 0.1607, 0.6607, 0], ["Sn", "4b", 0, 0.5, 0.25], ["S", "16l", 0.1448, 0.6448, 0.3616], ["Cl", "4c", 0, 0, 0]], "relaxed_in": "r²SCAN+rVV10", "starting_structure": "a calculated one from the Open Quantum Materials Database"}, "values": {"electron_frohlich_coupling": 2.47, "electron_polaron_binding_meV": 69, "electron_polaron_mass_m_e": 1.1, "hole_frohlich_coupling": 3.9, "hole_polaron_binding_meV": 111, "hole_polaron_mass_m_e": 4.3, "mean_longitudinal_polar_phonon_meV": 27}, "ground_state": {"method": "r²SCAN+rVV10", "program": "dft", "energy_above_hull_meV_per_atom": 0, "magnetic_order": "none"}, "notes_on_the_results": {"notes": ["ε∞ is 4.28 and ε₀ is 9.88, and 1/ε∞ − 1/ε₀, as a mean over directions, is 0.133. The longitudinal polar modes that screen most lie between 19 and 49 meV.", "Electrons, at the zone-boundary point k = (0, 0, 1): the conductivity mass is 0.66, and α uses ⟨√m⟩² = 0.66. Summed over the polar modes, α is 2.47, and with a mean phonon of 27 meV the length √(ħ/2mω) is 14.6 Å. The polaron is bound by 69.1 meV, and its mass is 1.1.", "Holes, at the zone-boundary point k = (0.5, 0.5, 0): the conductivity mass is 1.4, and α uses ⟨√m⟩² = 1.6. Summed over the polar modes, α is 3.90, and with a mean phonon of 27 meV the length √(ħ/2mω) is 9.3 Å. The polaron is bound by 111 meV, and its mass is 4.3. With the band's anisotropy, the coupling adds to the polaron's mass, to first order, as α = 4.74 would in a round band. By direction and band, the masses run from about 0.74 to 7.7 or more, so one mass stands for them only roughly. The band is no ellipsoid, and by a rough estimate its warping could change the polaron's mass by a tenth to a fifth.", "Each band within 0.12 eV of an edge is calculated out to 0.4 Å⁻¹ from it, and interpolated smoothly between the calculated directions. The conductivity mass is from the carriers' mean squared speed in those bands, by Boltzmann's weights. Their kT is set to two fifths of the phonons' energy, so that a parabolic band's current would be carried at that energy.", "For the coupling and the range of masses, a band is taken as a parabola in each direction, which understates α and the polaron's mass where it flattens further out. Where it doesn't reach the phonons' energy, the parabola is fitted where it comes nearest to that, and is rough. In the coupling, a split-off band counts by its Boltzmann factor at 300 K, or is left out if it's over 0.04 eV away and flat in some direction. A polaron's mass is the conductivity mass times the factor that Feynman's whole solution gives for the ellipsoid that best fits its band."]}, "run_times": {"this_property": ["r²SCAN+rVV10 finite-difference Γ-point phonons with their ground state (18 atoms, 3×3×3 k-mesh): 78 s on 16 vCPUs (AMD EPYC).", "r²SCAN DFPT permittivity and Born charges with their ground state (18 atoms, 3×3×3 k-mesh, further k-points of its own for the field's response): 18 s on 16 vCPUs (AMD EPYC).", "r²SCAN+rVV10 single point with band energies, 2 runs (18 atoms, 16 k-points): 14 s (bands at 42 k-points) and 16 s (bands at 49 k-points) on 16 vCPUs (AMD EPYC).", "r²SCAN+rVV10 single point with band energies (18 atoms, 16 k-points, bands at 169 k-points): 3.8 min on 4 vCPUs (Intel Xeon).", "Together these used 49 vCPU-minutes."]}}